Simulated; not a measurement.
{"formula": "Nb4Ga2C", "space_group": "Fd-3m", "property": "orbital make-up of the electronic states", "method": {"name": "r²SCAN, with Löwdin's projections of the states", "program": "our DFT code", "known_error": "In our tests on 61 crystals, our DFT code and VASP agreed within 0.05 eV on a centre and 1 point on a share nine times in ten, but another choice of orbitals often changes a share by 10 to 60% of itself, and typically moves a centre by 0.1 eV, or by 0.3 for an early metal's d and 0.7 for a metal's p."}, "notes": ["Our DFT code projects the states on free atoms' orbitals, made orthogonal by Löwdin's method, and our own script averages over energy, so counts and shares are approximate.", "A shell's centre is the mean energy of the middle 80% of its filled states, over all its element's atoms, and its marks are the means around their 10% and 90% points. Its count includes its share of the bonds, so a formally empty shell has one too.", "Energies are from the Fermi level, and states are counted down to −17 eV. A shell may have gaps between its marks, so its centre is a mean and needn't be a level. Weight in a distant band can pull a mark far out, and the centre too.", "Densities of states are of both spins, and are converged to about 5%, except beside narrow peaks and in dips. Those at the Fermi level are averaged over about 0.1 eV, so beside a steep edge they take in its tail.", "The rest of the states lies in shells that aren't named, such as most elements' outer s, or in no orbital, as between the atoms. Most metals' empty p shells aren't projected on, so their neighbours' counts and shares take in part of that weight."], "structure": {"origin_choice": 2, "cell": {"a": 11.931}, "sites": [["Nb", "16c", 0, 0, 0], ["Nb", "48f", 0.4315, 0.125, 0.125], ["Ga", "32e", 0.2183, 0.2183, 0.2183], ["C", "16d", 0.5, 0.5, 0.5]], "relaxed_in": "r²SCAN", "starting_structure": "a calculated one from the Alexandria database"}, "values": {"filled_shells": {"Nb 4d": {"electrons_per_atom": 4.1, "centre_eV": -2.53, "lower_mark_eV": -6.2, "upper_mark_eV": -0.7}, "Ga 4s": {"electrons_per_atom": 1.0, "centre_eV": -7.14, "lower_mark_eV": -8.9, "upper_mark_eV": -3.7}, "Ga 4p": {"electrons_per_atom": 2.2, "centre_eV": -2.88, "lower_mark_eV": -6.1, "upper_mark_eV": -0.9}, "C 2p": {"electrons_per_atom": 3.2, "centre_eV": -3.88, "lower_mark_eV": -5.3, "upper_mark_eV": -2.1}}, "states_at_the_fermi_level_per_eV_per_atom": 0.32, "mean_states_per_eV_per_atom_in_ranges_from_the_fermi_level": {"−1.5 to 0 eV": 0.62, "−0.3 to 0 eV": 0.24, "0 to 0.3 eV": 0.3, "0 to 1.5 eV": 0.58}, "shares_at_the_fermi_level_percent": {"Nb 4d": 85, "Ga 4p": 7, "C 2p": 5, "Ga 4s": 1, "the rest": 3}, "states_at_the_fermi_level_per_eV_per_atom_of_its_element": {"Nb 4d": 0.47, "Ga 4s": 0.01, "Ga 4p": 0.076, "C 2p": 0.1}}, "ground_state": {"method": "r²SCAN", "program": "our DFT code", "energy_above_hull_meV_per_atom": 54, "magnetic_order": "none"}, "notes_on_the_results": {"notes": ["Within 1.5 eV of the Fermi level the density of states, per eV and atom and averaged over about 0.1 eV, is highest (1.01) at −1.45 eV. It stays above half of that from −1.63 to −0.38 eV, which reaches beyond those 1.5 eV. Within 1.5 eV of the Fermi level it is lowest (0.20) at −0.20 eV."]}, "run_times": {"this_property": ["Our DFT code, r²SCAN single point with density of states (28 atoms, 5×5×5 k-mesh, 10×10×10 k-mesh for the density of states): 44 s on 16 vCPUs (AMD EPYC)."]}}